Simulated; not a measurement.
{"subject": "Diffusion of one Ag adatom on Mg(0001)", "series": ["Adatoms on Mg(0001), in which the adatom changes", "Ag adatoms on metals' close-packed faces, in which the substrate's metal changes"], "substrate": "The cell has Mg₆₄ and one adatom, in 12.71 × 12.71 Å at 60°, and is 23.2 Å high. It was cut from the hcp crystal (a = 3.177 Å in r²SCAN+rVV10, and r²SCAN+rVV10's c/a of 1.618), with close-packed rows along x, and its lowest 32 atoms are held. The clean slab was relaxed in each semilocal method, also from one random shake, which found nothing lower by over 0.02 eV. No other reconstruction was tried, whatever the real face does.", "method": {"r²SCAN+rVV10": "Plane-wave PAW in the DFT code, with a cutoff of 450 eV (the middle of a smooth one), 3 × 3 k-points centred on Γ, Gaussian smearing of 0.15 eV extrapolated to zero, and a dipole correction. Sites and saddles were run without spin, unless a test of each found a lower magnetic state. Each site and saddle is converged to 0.03 eV/Å on DFT's own forces, and each saddle's DFT curvature along its path is negative or nearly zero, unless a doubt says otherwise. Forces had an SCF tolerance of 1e-6 eV an atom, which is looser than the default. Each energy had the default, and the program's search for lower electronic states.", "PBEsol": "Converged in the same way at its own lattice constant (-0.0%), with a cutoff of 420 eV. Its points began at r²SCAN+rVV10's, and it had no search of its own for other sites or paths.", "RPBE": "Converged in the same way at its own lattice constant (+1.7%), with a cutoff of 420 eV. Its points began at r²SCAN+rVV10's, and it had no search of its own for other sites or paths.", "search": "The learned potential PET-MAD-S v1.6.0, corrected to this case's 9 r²SCAN+rVV10 points, proposed the structures. From 6 unlike places it found 2 sites and traced 1 path between sites, and 4 exchanges with one surface atom, of which DFT followed the lowest if it came within about 0.6 eV of the hops. Every energy here is DFT's, but which sites a saddle joins, and the stability of each point in other directions, rest on that corrected potential. An exchange that DFT didn't follow can still end far below the adatom's lowest site.", "left_out": "The energies have no zero-point or thermal part, and no spin–orbit coupling. The cell is neutral, and the surface has no defects but those named."}, "known_errors": ["Against 87 measured barriers on flat faces, mostly of metals, r²SCAN+rVV10's median error is 26% (0.08 eV), more often too high than too low, which misses our mark of 20%. Between cases that share an adatom or a substrate and differ by over 0.1 eV, it has the right order in 169 of 186 pairs, with a mean error of 47% of the mean difference. The measurements have errors too, and those of different laboratories sometimes differ severalfold. On the 67 that all three have, the median errors are 25% in r²SCAN+rVV10, 26% in PBEsol and 19% in RPBE.", "Against 26 measured adsorption energies of metal atoms, nearly all on metals, r²SCAN+rVV10's median error is 26% (0.53 eV; always guessing the measured median gives 15%), and it binds too strongly in 21. That misses our mark of 10%.", "A harder search from other starts, begun on another potential, was made for 24 random cases of this sort. It changed none of 31 barriers by over 0.03 eV, and 2 more had a value in only one of the searches. Rearranged structures are only met by chance, and it met one over 0.1 eV below the usual search's lowest in 1 of those cases. In one its lowest site was 1.6 eV (20%) higher.", "In 15 random cases on flat metals, two more layers with a finer k-mesh and more vacuum changed barriers by a mean of 0.01 eV (2% of their mean size) and at most 0.03 eV, and adsorption energies by a mean of 0.04 eV (1% or less of their mean size) and at most 0.14 eV. In 1 case the larger cell gave no barrier. In one more the two cells' lowest sites were unlike structures, 2.8 eV apart.", "In 11 random cases on flat metals, a wider cell changed barriers by a mean of 0.01 eV (3% of their mean size) and at most 0.07 eV, and adsorption energies by a mean of 0.04 eV (1% of their mean size) and at most 0.11 eV. In one more the two cells' lowest sites were unlike structures, 1.1 eV apart."], "meanings": "An adsorption energy is from the clean slab and the free atom, and is negative where the atom binds. A barrier for hopping is the highest saddle on the lowest route that was found from the adatom's lowest site to a copy of it, less that site's energy. A structure counts as rearranged, and not as a site, if an atom of the slab has left its place, or if the adatom lies over 2 Å below where it would touch the slab from above (by covalent radii).", "energies_eV": {"barrier for hopping, in the easiest direction": {"r²SCAN+rVV10": 0.025, "PBEsol": 0.015, "RPBE": 0.035}, "adsorption energy": {"r²SCAN+rVV10": -2.388, "PBEsol": -2.446, "RPBE": -1.82}}, "agreement_between_methods": ["The barrier for hopping spans 0.020 eV among these 3 methods, or 80% of their mean size.", "The adsorption energy spans 0.626 eV among these 3 methods, or 28% of their mean size.", "They agree on the sign of each energy that more than one of them gives."], "rates_per_second": {"about": "At 25, 100, 250 and 400 °C, for crossing one copy of that saddle from the site that its barrier counts from, by transition-state theory with no tunnelling or recrossing. Every method takes r²SCAN+rVV10's prefactors, which treat the adatom alone, on a held slab, as a quantum harmonic oscillator. The prefactors haven't been checked against measurements, and an error of 0.1 eV in a barrier changes a rate 49-fold at 25 °C and 5.6-fold at 400 °C.", "hopping, in the easiest direction": {"prefactor": "1.3e12, 1.3e12, 1.3e12, 1.3e12 (from vibrations of 1.8, 1.8 and 3.0 THz at the site, and 2.4 and 3.0 THz across the saddle)", "note": "The barrier is under 3 kT from 25 °C in r²SCAN+rVV10, PBEsol and RPBE. The motion is then no longer by separate hops, and the rate is only a scale.", "r²SCAN+rVV10": "5.0e11, 6.1e11, 7.6e11, 8.6e11", "PBEsol": "7.4e11, 8.3e11, 9.5e11, 1.0e12", "RPBE": "3.4e11, 4.5e11, 6.1e11, 7.3e11", "fastest_over_slowest": "2.2, 1.9, 1.6, 1.4"}}, "routes_in_r²SCAN+rVV10": {"barrier for hopping, in the easiest direction": "Routes of this height span the whole plane. On the corrected potential one of them has 2 moves, of 1.8 and 1.8 Å, and advances by (3.2, 0.0) Å."}, "sites_and_saddles_in_r²SCAN+rVV10": {"lowest site": {"place": "an hcp hollow (above an atom of the second layer)", "nearest_neighbours_A": "3 Mg at 2.67", "height_over_the_clean_slab's_outermost_atom_A": 1.76, "most_displaced_atom_of_the_slab": "Mg, by 0.13 Å", "adatom's_Hirshfeld_moment_muB": 0.0, "change_in_the_work_function_eV": -0.1, "atoms_around_the_adatom_A": "Ag 0.00 0.00 0.00; Mg 1.66 -0.96 -1.86; Mg -0.01 1.92 -1.86; Mg -1.67 -0.96 -1.85; Mg 3.17 1.83 -1.75; Mg -0.01 -3.67 -1.75; Mg -3.19 1.83 -1.75"}, "saddle of the hop": {"energy_over_the_lowest_site_eV": 0.025, "place": "a bridge", "nearest_neighbours_A": "2 Mg at 2.60, 1 Mg at 2.97", "height_over_the_clean_slab's_outermost_atom_A": 1.7, "most_displaced_atom_of_the_slab": "Mg, by 0.27 Å", "adatom's_Hirshfeld_moment_muB": 0.0, "change_in_the_work_function_eV": -0.08, "adatom's_rough_share_of_the_motion_along_the_path": 0.92, "atoms_around_the_adatom_A": "Ag 0.00 0.00 0.00; Mg -1.01 1.44 -1.91; Mg 0.75 -1.60 -1.91; Mg 2.17 1.25 -1.60; Mg -2.43 -1.40 -1.57; Mg 0.67 4.08 -1.71; Mg 3.87 -1.46 -1.71; Mg -0.92 -0.53 -4.37"}, "other site 1": {"energy_over_the_lowest_site_eV": 0.004, "place": "an fcc hollow (above no atom of the second layer)", "nearest_neighbours_A": "3 Mg at 2.67", "height_over_the_clean_slab's_outermost_atom_A": 1.77, "most_displaced_atom_of_the_slab": "Mg, by 0.12 Å", "adatom's_Hirshfeld_moment_muB": 0.0, "change_in_the_work_function_eV": -0.1, "atoms_around_the_adatom_A": "Ag 0.00 0.00 0.00; Mg 1.65 0.95 -1.87; Mg 0.00 -1.91 -1.87; Mg -1.65 0.95 -1.87; Mg 0.00 3.68 -1.77; Mg 3.18 -1.84 -1.77; Mg -3.19 -1.84 -1.76"}}, "clean_surface": {"work_function_eV": {"r²SCAN+rVV10": 3.96, "PBEsol": 3.86, "RPBE": 3.73}}, "free_atom": {"moment_muB": {"r²SCAN+rVV10": 1.0, "PBEsol": 1.0, "RPBE": 1.0}}, "run_times": ["r²SCAN+rVV10 relaxation of a bulk metal in the DFT code (2 atoms): 15 s on 8 vCPUs (AMD EPYC).", "r²SCAN+rVV10 relaxation of a clean slab (64 atoms): 142 s on 16 vCPUs (AMD EPYC).", "search for sites and paths on the learned potential PET-MAD-S v1.6.0 (65 atoms): 134 s on 8 vCPUs (AMD EPYC).", "r²SCAN+rVV10 single points that steer the search in the DFT code, 2 runs (65 atoms): 11 to 12 s each on one H100.", "search for sites and paths on the learned potential PET-MAD-S v1.6.0, corrected to the DFT points so far, 2 runs (65 atoms): 93 to 159 s each on 8 vCPUs (AMD EPYC, Intel Xeon).", "r²SCAN+rVV10 points that settle a minimum, and its search for lower states, in the DFT code, 2 runs (65 atoms): 29 to 33 s each on one H100.", "r²SCAN+rVV10 points that settle a saddle, and its search for lower states, in the DFT code (65 atoms): 30 s on one H100.", "r²SCAN+rVV10 single point of a clean slab, with the search for lower states, in the DFT code (64 atoms): 157 s on 16 vCPUs (AMD EPYC).", "r²SCAN+rVV10 states of a free atom in the DFT code (1 atoms): 28 s on 8 vCPUs (AMD EPYC).", "r²SCAN+rVV10 single points for the adatom's vibrations in the DFT code, 2 runs (65 atoms): 18 to 19 s each on one H100.", "PBEsol relaxation of a bulk metal in the DFT code (2 atoms): 7 s on 8 vCPUs (AMD EPYC).", "PBEsol relaxation of a clean slab, 2 runs (64 atoms): 26 to 138 s each on 16 vCPUs (AMD EPYC, Intel Xeon).", "PBEsol single point of a clean slab, with the search for lower states, in the DFT code (64 atoms): 162 s on 16 vCPUs (Intel Xeon).", "PBEsol states of a free atom in the DFT code (1 atoms): 9 s on 8 vCPUs (AMD EPYC).", "PBEsol points that settle a minimum, and its search for lower states, in the DFT code, 2 runs (65 atoms): 19 to 22 s each on one H100.", "PBEsol points that settle a saddle, and its search for lower states, in the DFT code (65 atoms): 23 s on one H100.", "RPBE relaxation of a bulk metal in the DFT code (2 atoms): 7 s on 8 vCPUs (AMD EPYC).", "RPBE relaxation of a clean slab, 2 runs (64 atoms): 17 to 274 s each on 16 vCPUs (AMD EPYC, Intel Xeon).", "RPBE single point of a clean slab, with the search for lower states, in the DFT code (64 atoms): 136 s on 16 vCPUs (AMD EPYC).", "RPBE states of a free atom in the DFT code (1 atoms): 10 s on 8 vCPUs (AMD EPYC).", "RPBE points that settle a minimum, and its search for lower states, in the DFT code, 2 runs (65 atoms): 35 to 40 s each on one H100.", "RPBE points that settle a saddle, and its search for lower states, in the DFT code (65 atoms): 37 s on one H100."]}